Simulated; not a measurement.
{"formula": "NiO", "space_group": "Fm-3m", "property": "relaxed structure and ground state", "method": {"name": "r²SCAN+rVV10", "program": "dft", "in_general": "The crystal is relaxed with density functional theory in a plane-wave PAW code, using r²SCAN+rVV10, with spin. That is r²SCAN, a meta-GGA functional, with the nonlocal rVV10 term for dispersion forces. DFT starts from a learned potential's guess (PET-MAD or PET-OMat) where that lies near the starting structure, and from the starting structure too where the guess goes far. A few collinear magnetic orders are tried wherever a moment survives, and the relaxation keeps the starting symmetry unless such an order lowers it. All this is at 0 K, for perfectly ordered crystals, without zero-point energy, spin–orbit coupling or a Hubbard U."}, "values": {"volume_Å3_per_atom": 8.93, "density_g_per_cm3": 6.94, "formation_energy_eV_per_atom": -1.214, "cohesive_energy_eV_per_atom": 5.09, "band_gap_eV": 2.37, "least_direct_gap_eV": 2.59, "magnetic_order": "antiferromagnetic", "net_spin_moment_μB_per_formula_unit": 0.0, "largest_atomic_spin_moment_μB": 1.57}, "structure": {"cell": {"a": 4.15}, "sites": [["Ni", "4a", 0, 0, 0], ["O", "4b", 0.5, 0.5, 0.5]], "relaxed_in": "r²SCAN+rVV10", "starting_structure": "a measured one from the Crystallography Open Database", "before_relaxation": {"space_group": "Fm-3m", "cell": {"a": 4.177}, "sites": [["Ni", "4a", 0, 0, 0], ["O", "4b", 0.5, 0.5, 0.5]]}}, "measured": ["Measured at an unlisted temperature: a = 4.177 Å (Malingowski et al., Inorganic Chemistry, 2012; COD 4329325). The relaxed volume is 1.9% smaller."], "notes_on_the_results": {"notes": ["Relaxed NiO: space group Fm-3m, 2 atoms in the primitive cell, 8.93 Å³ per atom, 6.94 g/cm³", "Neighbours: Ni has 6 O at 2.07 Å [NiO₆ octahedron]. O has 6 Ni at 2.07 Å. The shortest Ni–Ni distance is 2.93 Å.", "Formation energy: −1.214 eV per atom, from ferromagnetic fcc Ni (space group Fm-3m) and O₂ molecules.", "Cohesive energy: 5.09 eV per atom, from free atoms. The elements' own are Ni 4.91, O 2.85. The calculated values leave out spin–orbit coupling.", "Magnetism: antiferromagnetic, with no net moment. Spins are opposed in half of the Ni–Ni pairs at 2.93 Å and in all at 4.15 Å. The spins form alternating (111) layers, 2.4 Å apart. The pairs that O bridges at over 140° are Ni–O–Ni at 4.15 Å (180°), all opposed. The moments within atomic spheres, whose radii are about 0.4 of each atom's shortest bond and so grow with it, are Ni ±1.57 μB.", "This is the lowest state found from seven collinear starts. On the structure relaxed from parallel spins, rougher runs with fewer k-points give the states these energies in meV per Ni, by the share of Ni–Ni pairs that are opposed: this order (half at 2.95 Å and all at 4.18 Å), −169; 1/4 at 2.95 Å and half at 4.18 Å, −94; 1/3 at 2.95 Å and 1/3 at 4.18 Å, −56; 2/3 at 2.95 Å and 1/3 at 4.18 Å, −44; parallel, 0. With each relaxed and with the full k-points, this state lies 173 meV per Ni below parallel spins. The list leaves out further states, from +27 up.", "This order strains the crystal by up to 0.3%, which is averaged out in the structure above.", "Band gap (r²SCAN+rVV10): 2.37 eV, indirect. The least direct gap is 2.59 eV. That is in the zone of the magnetic cell, which is twice as large as the crystal's primitive cell and folds its bands."]}, "run_times": {"this_calculation": ["r²SCAN+rVV10 single point, 13 runs: from 1 s (2 atoms, 9×9×9 k-mesh, light settings) to 19 s (2 atoms, 18×18×18 k-mesh, spin-polarised) on 4 vCPUs (Intel Xeon), summing to 89 s.", "r²SCAN+rVV10 relaxation, 2 runs (spin-polarised): 23 s (2 atoms, 10×10×10 k-mesh, 4 steps) and 43 s (4 atoms, 256 k-points, 5 steps) on 4 vCPUs (Intel Xeon).", "r²SCAN+rVV10 single point with band energies, 3 runs (4 atoms, 1,323 k-points, spin-polarised): from 12 s (bands at 11 k-points) to 33 s (bands at 156 k-points) on 4 vCPUs (Intel Xeon), summing to 59 s.", "Together these used 14 vCPU-minutes."]}}